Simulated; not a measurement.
{"property": "XPS core-level shifts at a defect", "host": "germanium", "formula": "Ge", "space_group": "Fd-3m", "defect": "C on a site of Ge next to an interstitial O", "symbol": "C_Ge–O_i(0)", "charge": 0, "series": ["Core-level shifts of O in germanium", "Core-level shifts of C in germanium", "Core-level shifts of the host's atoms around a guest on a site of Ge next to an interstitial O in germanium"], "method": "Every value is calculated by DFT, and not measured, in the plane-wave PAW program VASP 6.6.1. The cell has 216 sites, on the measured lattice (at 298 K, doi:10.1107/S0021889875010965), with one mean-value k-point, a cutoff of 410 eV, a finer grid for the density than usual and the PAW files C, Ge_GW and O. The Ge that gets a hole has Ge_d_GW instead, whose d shell is in the valence, both with the hole and without, but not in the relaxation or the table of atoms. The start is the lowest state of this charge in an earlier search of many sites, shapes and spins, in r²SCAN and HSE06. Its relaxation is in the meta-GGA r²SCAN, as a closed shell. That state's bonds, charges and core levels are used to choose at most three atoms, within 5.5 Å of the defect. On that structure, r²SCAN, the screened hybrid HSE06 and the GGA PBEsol give each one's binding energy as the difference of two total energies (ΔSCF), without and with a whole core hole. Its electron leaves the cell, the valence electrons relax, and the atoms and the other core electrons are held. The hole has no spin, and there is no spin–orbit coupling. Such an energy holds a constant of the PAW file, so only its shift is given, from a reference in the same supercell. Our own code aligns each cell with the perfect one by its far atoms' core levels, and takes out the potential of a charged defect's images, as Kumagai and Oba's point charges (Phys. Rev. B 89, 195205) in the crystal's calculated static permittivity. Bader charges are from critic2, with the smooth valence density summed in the whole density's basins, so they can differ from all-electron ones. The warm-ups start from neutral atoms' density, which in a charged cell draws a harmless warning from VASP's mixer (BRMIX).", "definitions": "A positive shift is to a higher binding energy. It's that between two peaks of one sample, with one Fermi level, in the limit of few defects. A defect that moves the Fermi level also moves all the peaks together, which isn't counted. A charged defect's own potential is counted, with no screening by free carriers or by a nearby defect of the other sign. The initial-state part is from the Kohn–Sham core level in the ground state, and the screening part is the rest, which is negative where the electrons screen the hole better than at the reference. The final state is the one that an SCF with a closed shell reached, and there are no satellites, widths or intensities. Few atoms lie beside a dilute defect, so a shift doesn't show that its peak could be seen. A small v is a vacancy.", "lab_check": "This method missed its lab check, whose mark was a mean miss of 25%. On 36 shifts of a host's atom with one or two known bonds changed, r²SCAN's mean miss was 0.63 eV, or 56% of the measured shifts' mean size (59% in HSE06 and 52% in PBEsol). Of the 34 that were measured at 0.3 eV or more, it gave 33 the right sign and 1 almost no shift, but it gave the smaller shift of Si–H in silicon the wrong sign. All are lines of O, C, Si, Ge or As, so no metal's line was checked, and none was measured at a lone defect in a bulk crystal. They are of the same bond at a surface, at an interface or in a film, where its strain, screening and charge differ. Our shift was too large in 13 of the 14 where our defect was charged (mostly O–H), and too small in 15 of the 22 where it was neutral. On 6 shifts between two forms of a guest, mostly in heavily doped or implanted samples, r²SCAN's mean miss was 2.55 eV (89%), with every sign right. Most of that miss is from two shifts in SiO₂ between forms of opposite charge, which it made about 2.5 times too large.", "known_error": "In our tests in r²SCAN, a cell about twice as large moved 35 shifts at 16 charged defects by a mean 0.02 eV (1.5% of their mean size) and at most 0.08, and 12 shifts at 6 neutral ones by a mean 0.04 eV (6%) and at most 0.15, at a deep defect in silicon. A cutoff of 600 eV with harder PAW files for the light elements moved 20 shifts by a mean 0.01 eV (0.7%). Like atoms' core levels in the perfect cells differ by up to 0.04 eV, and mostly by under 0.01, so a shift of under 0.1 eV means little. Searching 61 defects again, with three times the random moves, found a lower state at 7 of their 183 stable charges (4%).", "notes": ["With one k-point, atoms that should be alike beside a deep defect in silicon can differ in their places and shifts, and the most shifted of them is the one given. This host's narrow gap probably gives it the same error."], "lines": [{"line": "O 1s", "atom": "O1", "which": "the defect's own O", "neighbours_in_r²SCAN": "2 Ge at 1.77 to 1.80 Å", "Bader_charge_in_r²SCAN_e": -1.22, "against": "the line of O_i(0) in the same crystal", "shift_eV": {"r²SCAN": 0.11, "HSE06": 0.1, "PBEsol": 0.09}, "agreement_between_methods": "The three methods don't settle the sign, as at least one is within 0.1 eV of zero. They span 0.02 eV.", "parts_in_r²SCAN_eV": {"initial_state": 0.1, "screening": 0.01}, "alignment_and_images_included_in_r²SCAN_eV": -0.03, "reference_sites_in_r²SCAN": [{"neighbours": "2 Ge at 1.79 Å", "Bader_charge_e": -1.22}]}, {"line": "C 1s", "atom": "C2", "which": "the defect's own C", "neighbours_in_r²SCAN": "4 Ge at 2.05 to 2.11 Å", "Bader_charge_in_r²SCAN_e": -1.18, "against": "the line of C_Ge(0) in the same crystal", "note": "With the hole in the reference the lowest empty level lies only 0.19 eV in PBEsol above the highest filled one, at this k-point, and the far atoms feel only part of the charge that they do of a hole in the perfect crystal (74% in PBEsol). So some charge may have fallen towards that hole, or another final state may lie close by, and this shift is less sure.", "shift_eV": {"r²SCAN": -0.22, "HSE06": -0.23, "PBEsol": -0.2}, "agreement_between_methods": "The three methods agree on the sign. They span 0.03 eV, or 14% of their mean size.", "parts_in_r²SCAN_eV": {"initial_state": -0.28, "screening": 0.06}, "alignment_and_images_included_in_r²SCAN_eV": 0.01, "reference_sites_in_r²SCAN": [{"neighbours": "4 Ge at 2.10 Å", "Bader_charge_e": -1.15}]}, {"line": "Ge 2p", "atom": "Ge3", "which": "the Ge whose bonds the defect changes most, or one of several such, which is on or near a site of its own, 1.8 Å from the nearest part of the defect", "neighbours_in_r²SCAN": "1 O at 1.77 Å, 1 C at 2.05 Å and 2 Ge at 2.49 Å", "Bader_charge_in_r²SCAN_e": 0.91, "against": "the line of Ge in the perfect crystal", "shift_eV": {"r²SCAN": 0.55, "HSE06": 0.56, "PBEsol": 0.47}, "agreement_between_methods": "The three methods agree on the sign. They span 0.09 eV, or 17% of their mean size.", "parts_in_r²SCAN_eV": {"initial_state": 0.2, "screening": 0.35}, "alignment_and_images_included_in_r²SCAN_eV": -0.01, "reference_sites_in_r²SCAN": [{"neighbours": "4 Ge at 2.45 Å", "Bader_charge_e": 0.0}]}], "structure_in_r²SCAN": {"shape": "One O lies between the sites, with 2 Ge at 1.77 to 1.80 Å. One C lies on a 4-fold site of Ge, with 4 Ge at 2.05 to 2.11 Å. Those two atoms are 2.76 Å apart. Of the host's other atoms, these have drawn apart: Ge–Ge from 2.45 to 3.38 Å.", "largest_force_eV_per_Å": 0.04, "triplet_above_the_closed_shell_at_this_structure_and_k_point_eV": 0.7, "references": {"C_Ge(0)": "One C lies on a 4-fold site of Ge, with 4 Ge at 2.10 Å.", "O_i(0)": "One O lies between the sites, with 2 Ge at 1.79 Å. Of the host's other atoms, these have drawn apart: Ge–Ge from 2.45 to 3.36 Å."}, "primitive_cell_Å": ["0.0000 2.8289 -2.8289", "-2.8285 -2.8288 0.0000", "0.0000 2.8289 2.8289"], "supercell_matrix": [[3, 6, 3], [3, 0, 3], [3, 0, -3]], "nearest_image_Å": 17}, "run_times": ["r²SCAN relaxation in VASP, with core levels and a triplet's single point, 2 runs (216 to 217 atoms): 1,327 to 2,212 s each on 16 vCPUs (AMD EPYC, Intel Xeon).", "r²SCAN relaxation of the perfect cell in VASP, with core levels (216 atoms): 403 s on 16 vCPUs (AMD EPYC).", "r²SCAN relaxation in VASP, with no result: 1,777 s on 16 vCPUs (Intel Xeon).", "r²SCAN relaxation in VASP, with core levels and a triplet's single point (217 atoms): 1,812 s on 32 vCPUs (AMD EPYC).", "r²SCAN single point in VASP, and its Bader charges in critic2, 4 runs (216 to 217 atoms): 897 to 1,303 s each on 16 vCPUs (AMD EPYC, Intel Xeon).", "r²SCAN single points without a core hole and with each, in VASP, from a semilocal warm-up, 5 runs (216 to 217 atoms): 807 to 3,540 s each on 16 vCPUs (AMD EPYC, Intel Xeon).", "HSE06 single point without a core hole, in VASP, from a semilocal warm-up, 6 runs (216 to 217 atoms): 1,335 to 3,472 s each on 16 vCPUs (AMD EPYC, Intel Xeon).", "HSE06 single point with a core hole, in VASP, from a semilocal warm-up, 6 runs (216 to 217 atoms): 1,995 to 2,815 s each on 16 vCPUs (AMD EPYC, Intel Xeon).", "PBEsol single points without a core hole and with each, in VASP, from a semilocal warm-up, 5 runs (216 to 217 atoms): 379 to 967 s each on 16 vCPUs (AMD EPYC).", "PBEsol single point without a core hole, in VASP, from a semilocal warm-up (216 atoms): 180 s on 16 vCPUs (AMD EPYC)."]}